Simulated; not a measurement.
{"formula": "Pd2RhS2", "space_group": "Ibam", "property": "orbital make-up of the electronic states", "method": {"name": "r²SCAN, with Löwdin's projections of the states", "program": "our DFT code", "known_error": "In our tests on 61 crystals, our DFT code and VASP agreed within 0.05 eV on a centre and 1 point on a share nine times in ten, but another choice of orbitals often changes a share by 10 to 60% of itself, and typically moves a centre by 0.1 eV, or by 0.3 for an early metal's d and 0.7 for a metal's p."}, "notes": ["Our DFT code projects the states on free atoms' orbitals, made orthogonal by Löwdin's method, and our own script averages over energy, so counts and shares are approximate.", "A shell's centre is the mean energy of the middle 80% of its filled states, over all its element's atoms, and its marks are the means around their 10% and 90% points. Its count includes its share of the bonds, so a formally empty shell has one too.", "Energies are from the Fermi level, and states are counted down to −12 eV, or −17 for S 3p. A shell may have gaps between its marks, so its centre is a mean and needn't be a level. Weight in a distant band can pull a mark far out, and the centre too.", "Densities of states are of both spins, and are converged to about 5%, except beside narrow peaks and in dips. Those at the Fermi level are averaged over about 0.1 eV, so beside a steep edge they take in its tail.", "The rest of the states lies in shells that aren't named, such as most elements' outer s, or in no orbital, as between the atoms. Most metals' empty p shells aren't projected on, so their neighbours' counts and shares take in part of that weight."], "values": {"filled_shells": {"Pd 4d": {"electrons_per_atom": 9.2, "centre_eV": -3.02, "lower_mark_eV": -5.7, "upper_mark_eV": -1.3}, "Rh 4d": {"electrons_per_atom": 8.1, "centre_eV": -3.66, "lower_mark_eV": -6.8, "upper_mark_eV": -1.3}, "S 3p": {"electrons_per_atom": 4.3, "centre_eV": -5.5, "lower_mark_eV": -7.3, "upper_mark_eV": -1.4}}, "states_at_the_fermi_level_per_eV_per_atom": 0.43, "mean_states_per_eV_per_atom_in_ranges_from_the_fermi_level": {"−1.5 to 0 eV": 0.6, "−0.3 to 0 eV": 0.33, "0 to 0.3 eV": 0.55, "0 to 1.5 eV": 0.66}, "shares_at_the_fermi_level_percent": {"Pd 4d": 37, "S 3p": 29, "Rh 4d": 25, "the rest": 8}, "states_at_the_fermi_level_per_eV_per_atom_of_its_element": {"Pd 4d": 0.4, "Rh 4d": 0.54, "S 3p": 0.32}}, "structure": {"cell": {"a": 5.904, "b": 10.013, "c": 5.241}, "sites": [["Pd", "8j", 0.1116, 0.3792, 0], ["Rh", "4a", 0, 0, 0.25], ["S", "8j", 0.22, 0.1431, 0]], "relaxed_in": "r²SCAN", "starting_structure": "a calculated one from the Alexandria database"}, "ground_state": {"method": "r²SCAN", "program": "our DFT code", "energy_above_hull_meV_per_atom": 120, "magnetic_order": "none"}, "notes_on_the_results": {"notes": ["Within 1.5 eV of the Fermi level the density of states, per eV and atom and averaged over about 0.1 eV, is highest (0.87) at −1.40 eV. Within 1.5 eV of the Fermi level it is lowest (0.15) at the upper end of that range."]}, "run_times": {"this_property": ["Our DFT code, r²SCAN single point with density of states (10 atoms, 8×8×8 k-mesh, 14×14×14 k-mesh for the density of states): 54 s on 16 vCPUs (Intel Xeon)."]}}